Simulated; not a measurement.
{"formula": "C8H7BrN4", "space_group": "Pca2_1", "property": "spin–orbit splittings at the band edges", "method": {"name": "r²SCAN with spin–orbit coupling", "program": "dft", "known_error": "In our tests on 11 semiconductors with no atom heavier than tellurium, r²SCAN's split-off energies were typically 5% under the measured ones (in Carrier and Wei, arXiv:cond-mat/0403409), while its gaps are usually too narrow, and its spin splittings have had only one test against measurement (Sakano et al., arXiv:1205.3005)."}, "notes": ["The bands, and so the gap, were made self-consistent with spin–orbit coupling, with no atom moved.", "The remaining notes are on the crystal's structure and ground state.", "In a crystal of molecules, the gap in r²SCAN+rVV10 was typically 35 to 45% narrower than by G₀W₀ in our tests."], "structure": {"cell": {"a": 5.984, "b": 6.655, "c": 21.405}, "sites": [["C", "4a", -0.0028, 0.2485, 0], ["C", "4a", 0.0261, 0.1896, 0.1743], ["C", "4a", 0.0518, 0.8208, 0.6132], ["C", "4a", 0.0824, 0.2426, 0.0636], ["C", "4a", 0.1072, 0.7994, 0.8807], ["C", "4a", 0.1221, 0.3222, 0.6363], ["C", "4a", 0.2011, 0.311, 0.5756], ["C", "4a", 0.2399, 0.2632, 0.1851], ["H", "4a", 0.0444, 0.6221, 0.1457], ["H", "4a", 0.0458, 0.2426, 0.4049], ["H", "4a", 0.0793, 0.8571, 0.7128], ["H", "4a", 0.0944, 0.3552, 0.5371], ["H", "4a", 0.1314, 0.7046, 0.8399], ["H", "4a", 0.1031, 0.9572, 0.8668], ["H", "4a", 0.2188, 0.8762, 0.604], ["N", "4a", -0.0168, 0.3155, 0.9027], ["N", "4a", 0.1145, 0.3257, 0.9515], ["N", "4a", 0.2056, 0.7652, 0.4222], ["N", "4a", 0.2069, 0.8098, 0.4823], ["Br", "4a", 0.1506, 0.2861, 0.7681]], "relaxed_in": "r²SCAN+rVV10", "starting_structure": "a measured one from the Crystallography Open Database"}, "values": {"r²SCAN_gap_without_the_coupling_eV": 3.71, "r²SCAN_gap_with_the_coupling_eV": 3.71, "valence_top_at": "Γ", "conduction_bottom_at": "Γ", "valence_spin_splitting_meV": 0, "valence_spin_splitting_coefficient_α_eV_Å": "under 0.05", "conduction_spin_splitting_meV": 0, "conduction_spin_splitting_coefficient_α_eV_Å": "under 0.05"}, "ground_state": {"method": "r²SCAN+rVV10", "program": "dft", "energy_above_hull_meV_per_atom": 332, "magnetic_order": "none"}, "notes_on_the_results": {"notes": ["Without the coupling, neither edge is a threefold level that lies clear of the other bands, so no split-off energy is given.", "Spins at the valence edge: the band's two branches lie within 1 meV of each other. Near Γ they have no splitting that is linear in k, or one with a coefficient under 0.05 eV Å. The fit gives about 0.005, which is too small to be resolved here.", "Spins at the conduction edge: the band's two branches lie within 1 meV of each other. Near Γ they have no splitting that is linear in k, or one with a coefficient under 0.05 eV Å.", "The remaining notes are on the crystal's structure and ground state.", "Its volume ends 7% smaller than in the measured structure from which it began. The calculation leaves out thermal and zero-point expansion."]}, "run_times": {"this_property": ["r²SCAN single point, 2 runs (80 atoms): 15 s (12 k-points) and 33 s (50 k-points) on 16 vCPUs (Intel Xeon).", "r²SCAN single point with band energies, 2 runs (80 atoms, 12 k-points): 16 s (bands at 4 k-points) and 28 s (bands at 36 k-points) on 16 vCPUs (Intel Xeon).", "r²SCAN+SOC single point with band energies (80 atoms, 12 k-points, with a search for the band edges over many further k-points): 5.7 min on 16 vCPUs (Intel Xeon).", "Together these used 1.9 vCPU-hours."]}}